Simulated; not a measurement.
{"property": "how strain changes a point defect's energies", "host": "rock-salt TiN", "formula": "TiN", "defect": "Cl on a site of N", "symbol": "Cl_N", "method": "Plane-wave PAW DFT, in a supercell of 128 sites with 6×6×6 k-points, Methfessel–Paxton smearing of 0.2 eV and the defect's own symmetry, at 0 K and without vibrations, dispersion or spin–orbit coupling. It started on that site and was rattled and relaxed, and no other site was searched. PBEsol relaxed the atoms to 0.005 eV/Å without strain, and to 0.01 at each strain of the series. r²SCAN and RPBE each moved the atoms again, without strain. Each method has its own lattice and elastic constants, and its cutoff's middle is 510 eV in PBEsol, 570 eV in r²SCAN and 510 eV in RPBE. Each relaxed cell was searched for lower electronic states of that symmetry. A strained one starts from the unstrained structure and magnetic order, so another form may come lower under strain. Dipoles come from the stress less the perfect supercell's, averaged over the defect's own symmetry.", "known_error": "On about 4×4×4 k-points the main method (PBEsol, or RPBE in Fe, Co and Ni) missed 63 measured volumes of solutes and vacancies in elemental metals by just over 25% of their mean size on average, with every clear sign right, which narrowly fails a mark that was set beforehand. It was worst in iron and for both vacancies that were checked, whose contractions came out about twice the measured ones. No compound was checked. The series' departures from straight lines depend on the k-mesh, and are unsure.", "definitions": "Strain and stress are positive in tension. The conventional cell's a lies along x and its b in the plane of x and y, and tensors are listed as xx, yy, zz, yz, xz and xy. The elastic dipole is minus the formation energy's slope in the strain, with the atoms' chemical potentials fixed. The relaxation volume is that energy's slope in the pressure, where 1 Å³ is 6.24 meV/GPa. It's the crystal's change of volume at a fixed number of sites. An atom's listed neighbours are only its nearest, and may leave out bonds that are over about a tenth longer. Under biaxial strain the crystal is a film on the named plane with a free face, and under uniaxial stress a bar along the named direction with free sides, both by linear elasticity.", "notes": [], "host_crystal": {"space_group": "Fm-3m", "a_b_c_Å": {"PBEsol": [4.204, 4.204, 4.204], "r²SCAN": [4.232, 4.232, 4.232], "RPBE": [4.274, 4.274, 4.274]}, "volume_per_atom_Å3": {"PBEsol": 9.29, "r²SCAN": 9.47, "RPBE": 9.76}, "bulk_modulus_GPa": {"PBEsol": 301, "r²SCAN": 296, "RPBE": 262}, "elastic_constants_in_PBEsol_GPa": {"C11": 644, "C12": 129, "C44": 173}}, "structure_in_PBEsol": {"point_group_within_0.04_Å": "m-3m", "in_words": "One Cl has 6 Ti at 2.34 Å, and lies on a site of N, which in the perfect crystal has 6 neighbours at a mean 2.10 Å.", "nearest_atoms_Å": ["Cl 0.00 0.00 0.00", "Ti -2.34 0.00 0.00", "Ti 0.00 0.00 -2.34", "Ti 0.00 2.34 0.00", "Ti 0.00 -2.34 0.00", "Ti 0.00 0.00 2.34", "Ti 2.34 0.00 0.00"]}, "Bader_charges_and_volumes_in_PBEsol": "Cl -0.84 e and 14.7 Å³; the perfect host's N -1.73 e and 10.8 Å³; the perfect host's Ti +1.73 e and 7.8 Å³", "elastic_dipole_eV": {"PBEsol": [21.1, 21.1, 21.1, 0.0, 0.0, 0.0], "r²SCAN": [22.1, 22.1, 22.1, 0.0, 0.0, 0.0], "RPBE": [21.1, 21.1, 21.1, 0.0, 0.0, 0.0]}, "relaxation_volume_Å3": {"PBEsol": 11.2, "r²SCAN": 11.9, "RPBE": 12.9}, "slopes_of_the_formation_energy": {"meV_per_%_of_biaxial_strain": {"(0 0 1)": {"PBEsol": -336, "r²SCAN": -345, "RPBE": -325}}, "meV_per_%_of_strain_under_uniaxial_stress": {"[1 0 0]": {"PBEsol": -140, "r²SCAN": -142, "RPBE": -132}}}, "agreement_of_the_methods": "Each of the defect's volumes and slopes has 3 methods. Of the 3 that aren't close to zero, they agree on every sign, and their range is a median 6% of the largest size.", "series_in_PBEsol": {"hydrostatic_pressure": {"volume_change_%": [-1.5, 0.0, 1.5], "pressure_GPa": [4.67, 0.0, -4.36], "defect": {"change_in_formation_energy_meV": [318, 0, -314], "mean_distance_from_Cl_to_its_6_nearest_Ti_Å": [2.327, 2.344, 2.36]}}, "biaxial_strain_on_(0 0 1)": {"strain_%": [-2.0, -1.0, 0.0, 1.0, 2.0], "stress_GPa": [-16.43, -7.69, 0.0, 6.76, 12.67], "volume_change_per_unit_strain": 1.6, "defect": {"change_in_formation_energy_meV": [719, 349, 0, -325, -634], "mean_distance_from_Cl_to_its_6_nearest_Ti_Å": [2.31, 2.327, 2.344, 2.361, 2.379]}}, "uniaxial_stress_along_[1 0 0]": {"strain_%": [-1.0, 0.0, 1.0], "stress_GPa": [-6.35, 0.0, 5.67], "volume_change_per_unit_strain": 0.67, "defect": {"change_in_formation_energy_meV": [147, 0, -133], "mean_distance_from_Cl_to_its_6_nearest_Ti_Å": [2.337, 2.344, 2.351]}}}, "run_times": ["PBEsol relaxation, in the DFT code (128 atoms): 101 s on 32 vCPUs (Intel Xeon).", "PBEsol relaxation and search for lower states of the perfect supercell, in the DFT code (128 atoms): 64 s on 32 vCPUs (AMD EPYC).", "PBEsol relaxation and search for lower states, in the DFT code (128 atoms): 644 s on 32 vCPUs (Intel Xeon).", "PBEsol relaxations and searches for lower states under strain of the perfect supercell, in the DFT code, 3 runs (128 atoms): 137 to 483 s each on 32 vCPUs (AMD EPYC).", "PBEsol relaxations and searches for lower states under strain, in the DFT code, 3 runs (128 atoms): 725 to 3,096 s each on 32 vCPUs (Intel Xeon).", "r²SCAN relaxation and search for lower states of the perfect supercell, in the DFT code (128 atoms): 95 s on 32 vCPUs (AMD EPYC).", "r²SCAN relaxation and search for lower states, in the DFT code (128 atoms): 302 s on 32 vCPUs (AMD EPYC).", "RPBE relaxation and search for lower states of the perfect supercell, in the DFT code (128 atoms): 60 s on 32 vCPUs (AMD EPYC).", "RPBE relaxation and search for lower states, in the DFT code (128 atoms): 245 s on 32 vCPUs (Intel Xeon)."]}